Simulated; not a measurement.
{"material": "amorphous Y₀.₆Si₀.₄O₁.₇ on 4H-SiC", "family": "amorphous insulators on GaN and silicon carbide", "design": {"channel": "4H-SiC", "host": "Y", "guest": "Si", "share": 0.4, "nitrogen": 0}, "what": "one cell of amorphous Y₀.₆Si₀.₄O₁.₇", "formula": "Y24O68Si16", "method": "Quenched from the melt with the learned potential PET-MAD, which also gave the vibrations, and relaxed with its cell in r²SCAN (our DFT code). The gap with vibrations is from one snapshot, so its difference from the gap at rest is noisy. A gap is at Γ. It passes over one filled level for every 20 anions, and up to as many empty ones that are spread over fewer than ten atoms. The optical permittivity is from r²SCAN in VASP.", "check_against_measurements": {"summary": "Barriers for holes were compared with 18 photoemission values from three groups, mostly of simple oxides on GaN. A change of insulator within one group's values was 0.63 eV off, against 1.03 eV for predicting no change, but among the metal oxides alone it was hardly better than predicting no change. Barriers for electrons failed the same check (1.6 eV off, no better than no change), and oxynitrides, the interface's own dipole and the other properties are unchecked.", "properties": {"barrier for holes": {"bar": "missed, with an error in a change of 0.63 eV, where 0.5 was allowed and predicting no change gives 1.03", "least_change_taken_as_resolved": "0.65 eV"}}, "failed": {"barrier for electrons": "an error in a change of 1.63 eV, against a bar of 0.50 and 1.60 for predicting no change"}}, "known_limit": "Against 12 measured cases on GaN and SiC, ten of this method's conduction edges were within about 0.8 eV, as often high as low. MgO's was about 3 eV too low, and that of an oxide of Al and Ti 1.5 eV too high. So a change in the barrier for electrons between insulators was no better than predicting none.", "caveats": ["By our own rule, a cell is partly crystallised if its cations' strongest Bragg peak is over half a perfect crystal's. Glassy ones have 0.15 to 0.4 of it, and some lie between.", "The hybrid's gaps of these glasses can miss those of real films by about 2 eV either way. Silica's is 9.9 eV against a measured 8.9 (Afanas'ev and Stesmans, 2000), and MgO's barriers on GaN are 2.3 eV for holes and 0.1 for electrons, against a measured 1.2 and 2.8 (Supardan and colleagues, 2019)."], "quench_ps": 14.1, "partly_crystallised": false, "density_g_cm3": 3.945, "optical_permittivity_zz": 2.998, "gap_ev": {"r2scan": 4.69, "hse06": 5.754, "dielectric_dependent_pbe0": 7.284, "dielectric_dependent_pbe0_with_vibrations": 7.021}, "cations": {"Si": {"anions_around": 4.0, "median_bond_angstrom": 1.629}, "Y": {"anions_around": 6.417, "median_bond_angstrom": 2.318}}, "largest_force_left_ev_angstrom": 0.038, "structure_from_learned_potential": {"lattice_angstrom": [[11.562, 0.0, 0.0], [0.0, 11.562, 0.0], [0.0, 0.0, 11.562]], "sites_fractional": [["O", 0.6179, 0.2347, 0.5892], ["Si", 0.9262, 0.2586, 0.8016], ["O", 0.1514, 0.491, 0.9143], ["O", 0.5296, 0.0441, 0.8059], ["Y", 0.5049, 0.605, 0.5378], ["Si", 0.4108, 0.3066, 0.0915], ["O", 0.219, 0.157, 0.607], ["O", 0.3312, 0.9973, 0.2659], ["Si", 0.4397, 0.6285, 0.9392], ["O", 0.6706, 0.6521, 0.2198], ["O", 0.8909, 0.4494, 0.2425], ["Y", 0.4972, 0.5742, 0.1812], ["Y", 0.7382, 0.1105, 0.2474], ["O", 0.1725, 0.6839, 0.6111], ["O", 0.7597, 0.3677, 0.4669], ["O", 0.9629, 0.2209, 0.1939], ["Y", 0.9254, 0.4098, 0.5517], ["Y", 0.4681, 0.3265, 0.3413], ["O", 0.0739, 0.0047, 0.482], ["O", 0.7134, 0.2331, 0.1081], ["O", 0.5263, 0.3363, 0.0183], ["O", 0.8739, 0.1792, 0.9019], ["O", 0.0137, 0.9165, 0.1683], ["O", 0.8734, 0.8281, 0.9676], ["O", 0.0248, 0.9046, 0.7214], ["Si", 0.1667, 0.2196, 0.7208], ["Y", 0.2125, 0.4795, 0.1048], ["O", 0.5226, 0.5077, 0.3796], ["O", 0.1729, 0.358, 0.6961], ["O", 0.6247, 0.4191, 0.1979], ["O", 0.8153, 0.0217, 0.088], ["O", 0.1496, 0.6632, 0.1592], ["O", 0.6677, 0.8399, 0.0709], ["Y", 0.725, 0.5119, 0.3375], ["Y", 0.1995, 0.3387, 0.5009], ["Y", 0.0641, 0.8299, 0.5378], ["O", 0.6425, 0.3113, 0.7988], ["O", 0.3953, 0.5627, 0.8207], ["O", 0.0229, 0.3896, 0.057], ["O", 0.422, 0.0012, 0.0545], ["Y", 0.2541, 0.0577, 0.4382], ["O", 0.2523, 0.1925, 0.8255], ["Si", 0.7721, 0.9143, 0.0132], ["Y", 0.0418, 0.7627, 0.0353], ["O", 0.5792, 0.4661, 0.6541], ["O", 0.1368, 0.775, 0.8699], ["O", 0.0829, 0.9822, 0.9358], ["O", 0.1064, 0.4105, 0.2566], ["Y", 0.7597, 0.651, 0.0363], ["Si", 0.0145, 0.4722, 0.9402], ["O", 0.7348, 0.4474, 0.9952], ["Y", 0.8361, 0.8432, 0.7641], ["Y", 0.9415, 0.1049, 0.5698], ["Si", 0.987, 0.3584, 0.1952], ["O", 0.3822, 0.4072, 0.1911], ["O", 0.3203, 0.2369, 0.4056], ["Y", 0.5264, 0.9116, 0.9389], ["Y", 0.0265, 0.5977, 0.3064], ["O", 0.8506, 0.2693, 0.6846], ["Si", 0.8186, 0.643, 0.5519], ["O", 0.4098, 0.7645, 0.6237], ["O", 0.0931, 0.5036, 0.4942], ["Y", 0.2879, 0.7266, 0.7621], ["Y", 0.3091, 0.3872, 0.8313], ["O", 0.5657, 0.608, 0.9943], ["O", 0.7365, 0.6818, 0.8387], ["O", 0.8046, 0.9041, 0.2922], ["Y", 0.9827, 0.0913, 0.0517], ["Si", 0.4044, 0.8583, 0.5174], ["O", 0.8352, 0.5467, 0.6551], ["O", 0.5651, 0.0143, 0.2346], ["Si", 0.9261, 0.8424, 0.2553], ["O", 0.2518, 0.9313, 0.7645], ["O", 0.7964, 0.1401, 0.4493], ["O", 0.8083, 0.0128, 0.6805], ["Y", 0.7208, 0.4998, 0.801], ["Si", 0.4355, 0.0472, 0.1838], ["Y", 0.2724, 0.7928, 0.2673], ["Si", 0.124, 0.9108, 0.8234], ["Si", 0.7018, 0.2401, 0.473], ["Si", 0.6609, 0.3563, 0.0756], ["O", 0.8836, 0.5803, 0.4412], ["O", 0.4303, 0.2902, 0.7052], ["O", 0.951, 0.3939, 0.839], ["O", 0.2991, 0.3206, 0.0117], ["Si", 0.2044, 0.5913, 0.5101], ["O", 0.3176, 0.5135, 0.5379], ["O", 0.0075, 0.7907, 0.3608], ["Y", 0.613, 0.8257, 0.2765], ["O", 0.0285, 0.2652, 0.5042], ["O", 0.8802, 0.7622, 0.5912], ["O", 0.44, 0.7497, 0.2176], ["O", 0.9056, 0.7187, 0.1818], ["Si", 0.563, 0.3293, 0.6854], ["O", 0.408, 0.9951, 0.5521], ["O", 0.3549, 0.5853, 0.042], ["O", 0.5059, 0.8079, 0.4362], ["O", 0.4301, 0.1938, 0.1762], ["Y", 0.7053, 0.1225, 0.7885], ["O", 0.2742, 0.8575, 0.4539], ["O", 0.2102, 0.6483, 0.3817], ["Y", 0.3759, 0.0851, 0.7198], ["O", 0.9484, 0.591, 0.9692], ["O", 0.6874, 0.6491, 0.5042], ["O", 0.619, 0.2228, 0.3613], ["O", 0.036, 0.1806, 0.7516], ["O", 0.7166, 0.9572, 0.8916], ["O", 0.4183, 0.7634, 0.9028]]}, "structure_after_r2scan": {"lattice_angstrom": [[11.638, -0.146, 0.292], [-0.146, 11.301, 0.121], [0.292, 0.121, 11.76]], "sites_fractional": [["O", 0.6221, 0.2297, 0.592], ["Si", 0.9318, 0.2613, 0.8036], ["O", 0.162, 0.4928, 0.9173], ["O", 0.5325, 0.0403, 0.808], ["Y", 0.5014, 0.6059, 0.5291], ["Si", 0.4065, 0.3072, 0.0971], ["O", 0.2237, 0.1509, 0.6147], ["O", 0.3339, 0.9949, 0.2701], ["Si", 0.4418, 0.628, 0.9348], ["O", 0.6726, 0.6502, 0.2124], ["O", 0.88, 0.4585, 0.227], ["Y", 0.5008, 0.5733, 0.1737], ["Y", 0.7469, 0.1165, 0.2435], ["O", 0.1684, 0.6846, 0.6179], ["O", 0.7638, 0.3672, 0.464], ["O", 0.9388, 0.2212, 0.1973], ["Y", 0.919, 0.4109, 0.5577], ["Y", 0.4738, 0.3229, 0.337], ["O", 0.0797, 0.0052, 0.4813], ["O", 0.7018, 0.2273, 0.0997], ["O", 0.5219, 0.3438, 0.0197], ["O", 0.8749, 0.1816, 0.9056], ["O", 0.0121, 0.9305, 0.1635], ["O", 0.8756, 0.8289, 0.9711], ["O", 0.0294, 0.9031, 0.7172], ["Si", 0.1721, 0.2105, 0.7292], ["Y", 0.2107, 0.4817, 0.1049], ["O", 0.5248, 0.5057, 0.3752], ["O", 0.1877, 0.3531, 0.7075], ["O", 0.6223, 0.4153, 0.1952], ["O", 0.8187, 0.025, 0.0847], ["O", 0.1539, 0.6721, 0.1601], ["O", 0.6679, 0.84, 0.0732], ["Y", 0.7237, 0.5127, 0.3347], ["Y", 0.2031, 0.3398, 0.5159], ["Y", 0.0636, 0.8247, 0.5304], ["O", 0.6343, 0.3148, 0.7943], ["O", 0.4046, 0.5547, 0.8226], ["O", 0.0218, 0.3781, 0.0515], ["O", 0.4289, 0.9951, 0.0612], ["Y", 0.2599, 0.0585, 0.4445], ["O", 0.251, 0.178, 0.8322], ["Si", 0.774, 0.917, 0.0127], ["Y", 0.0464, 0.7742, 0.0369], ["O", 0.5697, 0.4665, 0.6457], ["O", 0.1299, 0.7663, 0.8652], ["O", 0.0811, 0.9746, 0.9307], ["O", 0.0892, 0.4157, 0.2489], ["Y", 0.7707, 0.6494, 0.0347], ["Si", 0.0231, 0.472, 0.9397], ["O", 0.7314, 0.4486, 0.9882], ["Y", 0.8427, 0.8447, 0.7655], ["Y", 0.9437, 0.1027, 0.5688], ["Si", 0.9737, 0.3613, 0.1889], ["O", 0.377, 0.4075, 0.1947], ["O", 0.3205, 0.2426, 0.4099], ["Y", 0.5317, 0.9067, 0.9419], ["Y", 0.0201, 0.6055, 0.3006], ["O", 0.8534, 0.2699, 0.6943], ["Si", 0.8109, 0.6454, 0.5476], ["O", 0.4077, 0.761, 0.6242], ["O", 0.0902, 0.4987, 0.5099], ["Y", 0.2837, 0.7155, 0.7638], ["Y", 0.3147, 0.3751, 0.8397], ["O", 0.5688, 0.6113, 0.9803], ["O", 0.7475, 0.6873, 0.8437], ["O", 0.802, 0.9102, 0.2884], ["Y", 0.9862, 0.0975, 0.0451], ["Si", 0.4043, 0.8567, 0.5181], ["O", 0.8109, 0.5462, 0.6517], ["O", 0.5673, 0.0145, 0.236], ["Si", 0.9247, 0.8514, 0.2531], ["O", 0.2537, 0.9242, 0.7611], ["O", 0.8002, 0.1369, 0.4524], ["O", 0.8095, 0.0137, 0.6828], ["Y", 0.6907, 0.5121, 0.8053], ["Si", 0.442, 0.044, 0.1861], ["Y", 0.2768, 0.7957, 0.2705], ["Si", 0.1229, 0.9049, 0.817], ["Si", 0.7049, 0.2356, 0.4728], ["Si", 0.6559, 0.355, 0.0721], ["O", 0.8835, 0.5809, 0.4418], ["O", 0.43, 0.281, 0.7055], ["O", 0.9682, 0.3972, 0.8361], ["O", 0.2964, 0.3141, 0.0215], ["Si", 0.1955, 0.5956, 0.5141], ["O", 0.3129, 0.5234, 0.5269], ["O", 0.0007, 0.8021, 0.3566], ["Y", 0.616, 0.8246, 0.2751], ["O", 0.0307, 0.2679, 0.5148], ["O", 0.8763, 0.7642, 0.5891], ["O", 0.4422, 0.7458, 0.2203], ["O", 0.9081, 0.7243, 0.1833], ["Si", 0.5615, 0.3266, 0.6812], ["O", 0.4138, 0.996, 0.5505], ["O", 0.3594, 0.5858, 0.0429], ["O", 0.5025, 0.8034, 0.4335], ["O", 0.4319, 0.1926, 0.1791], ["Y", 0.7085, 0.1265, 0.789], ["O", 0.2774, 0.8559, 0.459], ["O", 0.186, 0.6613, 0.3904], ["Y", 0.3827, 0.0766, 0.7204], ["O", 0.9597, 0.5906, 0.9779], ["O", 0.6865, 0.6553, 0.4922], ["O", 0.6246, 0.2209, 0.3649], ["O", 0.0374, 0.1781, 0.7537], ["O", 0.7217, 0.96, 0.8941], ["O", 0.4165, 0.7634, 0.8948]]}, "run_times": ["r²SCAN and HSE06 on the channel's crystal in our DFT code (8 atoms): 8 s on 16 vCPUs (Intel Xeon).", "melt, quench and vibrations of the glass with PET-MAD, 6 runs (108 atoms): 786 to 2,354 s each on 4 vCPUs (AMD EPYC, Intel Xeon).", "r²SCAN relaxation of the glass in our DFT code, 6 runs (108 atoms): 112 to 362 s each on 16 vCPUs (AMD EPYC, Intel Xeon).", "levels of the glass in our DFT code, once with HSE06 and twice with dielectric-dependent PBE0, 6 runs (108 atoms): 221 to 355 s each on 16 vCPUs (AMD EPYC, Intel Xeon).", "melt and quench of the insulator on the channel with PET-MAD, 10 runs (280 atoms): 1,145 to 2,139 s each on 16 vCPUs (AMD EPYC, Intel Xeon).", "r²SCAN relaxation of the stack in our DFT code, 10 runs (376 atoms): 181 to 586 s each on 16 vCPUs (AMD EPYC, Intel Xeon)."]}